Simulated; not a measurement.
{"formula": "SrMg4Pd", "space_group": "Pmma", "property": "Bader charges", "method": {"name": "r²SCAN, with Bader's analysis of the density", "program": "our DFT code", "known_error": "In our tests on over 100 crystals, our DFT code's and VASP's mean charges of an element differed by 0.01 e in the median, and by about 0.3 e at most, in perchlorates, where our DFT code's match a calculation with all the electrons."}, "notes": ["Sites are numbered by element in the order of the structure's list, and are given only where an element's atoms differ by 0.05 e or more.", "A Bader charge is not an oxidation state: in a salt it's usually smaller, and in an alloy it also counts how the atoms share the space.", "Our own script averages the atoms' charges, and gives any maximum of the density on a bond between two like atoms of a non-metal or metalloid to those atoms.", "Electrons between the atoms, as in an electride, count as an atom's unless the density has a maximum there."], "structure": {"cell": {"a": 8.824, "b": 4.324, "c": 7.85}, "sites": [["Sr", "2e", 0.25, 0, 0.4075], ["Mg", "2a", 0, 0, 0], ["Mg", "2f", 0.25, 0.5, 0.0388], ["Mg", "4j", 0.0674, 0.5, 0.7117], ["Pd", "2e", 0.25, 0, 0.8104]], "relaxed_in": "r²SCAN", "starting_structure": "a calculated one from the Open Quantum Materials Database"}, "values": {"mean_charges_e": {"Sr": 1.23, "Mg": 0.72, "Pd": -4.13}, "charges_of_unlike_sites_e": {"Mg1": 1.19, "Mg2": 0.53, "Mg3": 0.59}, "mean_basin_volumes_Å3": {"Sr": 23.4, "Mg": 17.7, "Pd": 55.7}}, "ground_state": {"method": "r²SCAN", "program": "our DFT code", "energy_above_hull_meV_per_atom": 3, "magnetic_order": "none"}, "run_times": {"this_property": ["Our DFT code, r²SCAN single point with Bader charges (12 atoms, 320 k-points): 13 s on 16 vCPUs (AMD EPYC)."]}}